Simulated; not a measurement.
{"formula": "YRuIrSi2", "space_group": "I-4m2", "property": "plasma frequency and Fermi velocity", "method": {"name": "r²SCAN", "program": "The DFT code and BoltzTraP2 26.3.1", "known_error": "In our tests on 28 metals, its plasma frequencies missed the measured ones by 13% in the median and were mostly too high, most of all in the magnets Fe and FeSn, at 1.7 and 2.6 times the measured."}, "notes": ["BoltzTraP2 interpolated the bands from 264 irreducible k-points. The sums over the Fermi surface are at 300 K, without spin–orbit coupling. The plasma frequency is Drude's, unscreened. All electrons are taken to have one mean free path λ, which isn't calculated. Correlations that make electrons heavier are left out."], "structure": {"cell": {"a": 4.116, "c": 9.71}, "sites": [["Y", "2a", 0, 0, 0], ["Ru", "2c", 0, 0.5, 0.25], ["Ir", "2d", 0, 0.5, 0.75], ["Si", "4e", 0, 0, 0.3724]], "relaxed_in": "r²SCAN", "starting_structure": "a calculated one from the Open Quantum Materials Database"}, "values": {"plasma_frequency_eV": 4.99, "rms_fermi_velocity_1e5_m_per_s": 7.21, "resistivity_times_mean_free_path_1e-16_ohm_m2": 14.4, "lowest_plasma_frequency_eV": 4.29, "highest_plasma_frequency_eV": 6.16, "resistivity_times_mean_free_path_along_best_axis_1e-16_ohm_m2": 9.58, "resistivity_times_mean_free_path_along_worst_axis_1e-16_ohm_m2": 19.1}, "ground_state": {"method": "r²SCAN", "program": "dft", "energy_above_hull_meV_per_atom": 0, "magnetic_order": "none"}, "notes_on_the_results": {"notes": ["The plasma frequency is 4.29 eV in the ab plane and 6.16 along c, with a root mean square of 4.99. On their own k-mesh, these sums have 0.30 states per eV and atom at the Fermi level.", "The resistivity times λ is 19.1 × 10⁻¹⁶ Ω m² in the ab plane and 9.58 along c, with a harmonic mean of 14.4."]}, "run_times": {"this_property": ["r²SCAN single point with band energies, 3 runs (5 atoms, 512 k-points): from 12 s (bands at 89 k-points) to 18 s (bands at 264 k-points) on 4 vCPUs (AMD EPYC), summing to 45 s.", "BoltzTraP2, band interpolation and Boltzmann transport, 2 runs (5 atoms, 4 bands): 10 s (89 irreducible k-points) and 10 s (264 irreducible k-points) on 4 vCPUs (AMD EPYC).", "Together these used 4.3 vCPU-minutes."]}}